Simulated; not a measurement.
{"material": "amorphous Hf₀.₆Mg₀.₄O₁.₆ on Si", "family": "amorphous insulators on silicon, germanium and other cubic channels", "design": {"channel": "Si", "host": "Hf", "guest": "Mg", "share": 0.4, "nitrogen": 0}, "what": "one periodic stack of amorphous Hf₀.₆Mg₀.₄O₁.₆ and Si(001), with two interfaces", "formula": "Hf27Mg18O88Si88", "method": "A stack is periodic, with two abrupt interfaces on Si(001), and has no native oxide, interlayer, hydrogen or fixed charge. The insulator has just enough extra anions to take the electrons of the faces' cut bonds. The insulator was melted and quenched between the faces by the learned potential PET-MAD, with every mass set to 25 u, under restraints that keep the channel whole, its back bonds free of anions, the anions apart and the film unpolarised. Then r²SCAN relaxed it for up to about eight steps at one k-point, with the channel's inner planes held, and lined up the two sides by the potentials at their atoms. The insulator's edges are medians over 6 cells of the glass alone, which PET-MAD quenched and r²SCAN relaxed. They are from PBE0 with 1/ε∞ of exact exchange, in one snapshot of PET-MAD's zero-point and 300 K vibrations. The channel's edges are HSE06's at r²SCAN's lattice, with the valence edge raised as spin–orbit coupling raises r²SCAN's. The code is our DFT code, but for the channel's lattice and spin–orbit shift and the glass's ε∞, which are VASP's.", "check_against_measurements": {"summary": "This method failed its check, against internal photoemission from one group on 12 channels and photoemission from seven groups on silicon. Between channels, a change in the insulator's conduction edge over the channel's valence edge was 0.68 eV off (root mean square), where 0.5 was allowed and predicting no change gives 0.70. A change of insulator was 0.69 eV off for electrons, against 0.64, and 0.87 for holes, against 0.92. Without silica, both were about twice as far off as predicting no change. Against internal photoemission, the conduction edges of insulators other than silica lay 0.5 eV too low on silicon, on average, and 0.5 eV too high on germanium. Barriers for holes were 0.7 eV too high on average, and Al₂O₃'s and HfO₂'s on silicon 0.9 to 2.3 eV too high. Nine of the alloy channels weren't compared, SiGe among them. The channel's gap, which the barrier for electrons subtracts, is unchecked, as are the density, the permittivity and the bonds.", "properties": {}}, "caveats": ["The potential feels no long-range field, and it sets where the ions near the interface end up, and so the interface's dipole. Melting eight pairs again in r²SCAN moved their mean barriers by up to 0.7 eV, and the standard errors leave that out.", "A stack has a gap if r²SCAN gives it over 0.3 eV at its one k-point. The others are averaged in, and the mean is unsound if they are the majority.", "By our own rule, a cell is partly crystallised if its cations' strongest Bragg peak is over half a perfect crystal's. Glassy ones have 0.15 to 0.4 of it, and some lie between.", "The hybrid's gaps of these glasses can miss those of real films by about 2 eV either way. Silica's is 9.9 eV against a measured 8.9 (Afanas'ev and Stesmans, 2000)."], "against_photoemission": "This very pair wasn't compared. In the check's HfO₂ on Si, the insulator's conduction edge over the channel's valence edge is 0.65 eV below the median of 3 series of measurements (whose values span 0.1 eV), and the barrier for holes is 1.12 eV above the median of 6 series of measurements (whose values span 0.6 eV). In the check's Hf₀.₇Si₀.₃O₂ on Si, the insulator's conduction edge over the channel's valence edge is 0.37 eV below the median of 2 series of measurements (whose values span 0.5 eV), and the barrier for holes is 1.20 eV above the median of 2 series of measurements (whose values span 0.6 eV). In the check's Hf₀.₉Si₀.₁O₂ on Si, the insulator's conduction edge over the channel's valence edge is 0.25 eV below one group's measured value, and the barrier for holes is 0.63 eV above one group's measured value. This design may miss by another amount.", "this_stack": {"electron_barrier_ev": 1.89, "hole_barrier_ev": 3.233, "r2scan_gap_at_one_k_point_ev": 1.208}, "mean_of_all_stacks": {"electron_barrier_ev": 1.627, "hole_barrier_ev": 3.495, "percent_with_a_gap": 100.0}, "partly_crystallised": false, "strongest_bragg_peak_of_the_cations": 0.272, "mean_atom_of_the_channel_faces": {"bonds_to_insulator_anions": 2.0, "bonds_to_insulator_cations": 0.0, "bonds_along_the_face": 0.0, "share_with_under_four_bonds": 0.0}, "largest_force_left_ev_angstrom": 0.138, "quench_ps": 13.8, "structure_from_learned_potential": {"lattice_angstrom": [[10.88, 0.0, 0.0], [0.0, 10.88, 0.0], [0.0, 0.0, 30.039]], "sites_fractional": [["Si", 0.002, 0.0203, 0.4597], ["Si", 0.2066, 0.2294, 0.4529], ["Si", 0.9751, 0.4752, 0.4575], ["Si", 0.2901, 0.744, 0.4577], ["Si", 0.4836, 0.9725, 0.445], ["Si", 0.7598, 0.2734, 0.4551], ["Si", 0.5216, 0.5154, 0.4494], ["Si", 0.7233, 0.7289, 0.4487], ["Si", 0.11, 0.3715, 0.4068], ["Si", 0.3636, 0.1247, 0.4107], ["Si", 0.1257, 0.868, 0.4183], ["Si", 0.3745, 0.6143, 0.4046], ["Si", 0.6272, 0.3741, 0.4061], ["Si", 0.8692, 0.125, 0.4101], ["Si", 0.6229, 0.8679, 0.4005], ["Si", 0.8759, 0.6204, 0.4102], ["Si", 0.9917, 0.2454, 0.3615], ["Si", 0.2435, 0.9939, 0.3654], ["Si", 0.0029, 0.7502, 0.3665], ["Si", 0.2426, 0.493, 0.3623], ["Si", 0.4952, 0.2467, 0.364], ["Si", 0.7508, 0.0012, 0.3618], ["Si", 0.4947, 0.7431, 0.3591], ["Si", 0.752, 0.5008, 0.3619], ["Si", 0.125, 0.125, 0.3169], ["Si", 0.375, 0.375, 0.3169], ["Si", 0.125, 0.625, 0.3169], ["Si", 0.375, 0.875, 0.3169], ["Si", 0.625, 0.125, 0.3169], ["Si", 0.875, 0.375, 0.3169], ["Si", 0.625, 0.625, 0.3169], ["Si", 0.875, 0.875, 0.3169], ["Si", 0.0, 0.0, 0.2716], ["Si", 0.25, 0.25, 0.2716], ["Si", 0.0, 0.5, 0.2716], ["Si", 0.25, 0.75, 0.2716], ["Si", 0.5, 0.0, 0.2716], ["Si", 0.75, 0.25, 0.2716], ["Si", 0.5, 0.5, 0.2716], ["Si", 0.75, 0.75, 0.2716], ["Si", 0.125, 0.375, 0.2264], ["Si", 0.375, 0.125, 0.2264], ["Si", 0.125, 0.875, 0.2264], ["Si", 0.375, 0.625, 0.2264], ["Si", 0.625, 0.375, 0.2264], ["Si", 0.875, 0.125, 0.2264], ["Si", 0.625, 0.875, 0.2264], ["Si", 0.875, 0.625, 0.2264], ["Si", 0.0, 0.25, 0.1811], ["Si", 0.25, 0.0, 0.1811], ["Si", 0.0, 0.75, 0.1811], ["Si", 0.25, 0.5, 0.1811], ["Si", 0.5, 0.25, 0.1811], ["Si", 0.75, 0.0, 0.1811], ["Si", 0.5, 0.75, 0.1811], ["Si", 0.75, 0.5, 0.1811], ["Si", 0.125, 0.125, 0.1358], ["Si", 0.375, 0.375, 0.1358], ["Si", 0.125, 0.625, 0.1358], ["Si", 0.375, 0.875, 0.1358], ["Si", 0.625, 0.125, 0.1358], ["Si", 0.875, 0.375, 0.1358], ["Si", 0.625, 0.625, 0.1358], ["Si", 0.875, 0.875, 0.1358], ["Si", 0.0015, 0.0006, 0.0882], ["Si", 0.2546, 0.2505, 0.0883], ["Si", 0.9987, 0.4995, 0.0892], ["Si", 0.2536, 0.7507, 0.091], ["Si", 0.5013, 1.0, 0.0888], ["Si", 0.7559, 0.2488, 0.0877], ["Si", 0.5046, 0.4905, 0.0915], ["Si", 0.7568, 0.7511, 0.0905], ["Si", 0.1289, 0.38, 0.0435], ["Si", 0.3826, 0.1274, 0.0406], ["Si", 0.1397, 0.8836, 0.0443], ["Si", 0.3794, 0.6168, 0.0498], ["Si", 0.6335, 0.3789, 0.0424], ["Si", 0.8846, 0.1287, 0.0388], ["Si", 0.639, 0.8802, 0.0453], ["Si", 0.8816, 0.6317, 0.0428], ["Si", 0.0301, 0.2448, 0.9939], ["Si", 0.2352, 0.0287, 0.9939], ["Si", 0.0361, 0.7389, 0.0017], ["Si", 0.2359, 0.5267, 0.0002], ["Si", 0.535, 0.231, 0.9969], ["Si", 0.7435, 0.0162, 0.9935], ["Si", 0.5204, 0.7316, 0.0106], ["Si", 0.7295, 0.5358, 0.9979], ["O", 0.8371, 0.7245, 0.7886], ["O", 0.1291, 0.1353, 0.9828], ["O", 0.9649, 0.7344, 0.7131], ["O", 0.2698, 0.2391, 0.9019], ["O", 0.6243, 0.8892, 0.7293], ["O", 0.9178, 0.9844, 0.5024], ["O", 0.0144, 0.5693, 0.8917], ["Hf", 0.5059, 0.0134, 0.6954], ["Hf", 0.2541, 0.5668, 0.7815], ["O", 0.7766, 0.1415, 0.5944], ["Hf", 0.0995, 0.2108, 0.8845], ["O", 0.7401, 0.3106, 0.8882], ["Hf", 0.171, 0.0405, 0.6895], ["O", 0.0911, 0.6634, 0.7833], ["O", 0.3586, 0.4266, 0.6633], ["O", 0.562, 0.9043, 0.6418], ["Hf", 0.7391, 0.967, 0.6207], ["O", 0.0302, 0.522, 0.5046], ["O", 0.8078, 0.8068, 0.8782], ["Mg", 0.5699, 0.0496, 0.8004], ["Mg", 0.0587, 0.2836, 0.7857], ["Hf", 0.4821, 0.7553, 0.6168], ["Hf", 0.3034, 0.4588, 0.5274], ["Mg", 0.2183, 0.5448, 0.645], ["O", 0.5337, 0.76, 0.8976], ["O", 0.1171, 0.8736, 0.6629], ["O", 0.3434, 0.7332, 0.802], ["Mg", 0.3904, 0.8539, 0.9265], ["O", 0.4028, 0.8495, 0.4677], ["O", 0.9024, 0.2081, 0.7745], ["O", 0.4794, 0.4555, 0.4976], ["O", 0.6679, 0.9415, 0.5604], ["O", 0.6517, 0.6401, 0.7336], ["O", 0.2416, 0.3193, 0.4944], ["Hf", 0.0304, 0.5531, 0.7186], ["Mg", 0.5707, 0.3321, 0.5395], ["Hf", 0.2865, 0.0787, 0.7896], ["Mg", 0.1852, 0.5923, 0.9076], ["Hf", 0.5316, 0.2929, 0.7527], ["O", 0.7794, 0.9735, 0.9418], ["O", 0.4378, 0.1876, 0.799], ["O", 0.3371, 0.9599, 0.6762], ["O", 0.0079, 0.065, 0.8974], ["O", 0.6051, 0.3815, 0.6971], ["O", 0.7947, 0.5342, 0.8544], ["Hf", 0.7373, 0.5525, 0.7886], ["Hf", 0.8378, 0.1201, 0.7212], ["O", 0.6989, 0.0935, 0.8501], ["Hf", 0.6946, 0.2637, 0.6347], ["O", 0.4892, 0.4885, 0.8911], ["O", 0.9622, 0.3144, 0.8509], ["O", 0.9826, 0.37, 0.5929], ["O", 0.3099, 0.7004, 0.6278], ["Hf", 0.9389, 0.9039, 0.9064], ["Mg", 0.8956, 0.8155, 0.5395], ["Hf", 0.0163, 0.273, 0.6457], ["O", 0.0311, 0.5981, 0.6445], ["O", 0.8515, 0.6393, 0.5769], ["O", 0.5211, 0.0172, 0.906], ["O", 0.8786, 0.4969, 0.7512], ["Mg", 0.3772, 0.3726, 0.9175], ["O", 0.9933, 0.1001, 0.6801], ["O", 0.7972, 0.8128, 0.6594], ["O", 0.8745, 0.9454, 0.7454], ["Mg", 0.3578, 0.0863, 0.8981], ["O", 0.9, 0.9106, 0.5954], ["Hf", 0.0136, 0.8314, 0.7734], ["O", 0.693, 0.2328, 0.5015], ["O", 0.1569, 0.9406, 0.7552], ["O", 0.4314, 0.7121, 0.7114], ["Mg", 0.657, 0.4718, 0.8967], ["O", 0.0339, 0.8385, 0.8443], ["Hf", 0.98, 0.7814, 0.6358], ["O", 0.5738, 0.605, 0.6416], ["Mg", 0.2227, 0.8287, 0.8442], ["Mg", 0.6918, 0.5718, 0.5914], ["Hf", 0.0073, 0.5459, 0.5726], ["O", 0.6195, 0.6349, 0.9863], ["O", 0.6694, 0.3931, 0.5896], ["O", 0.6083, 0.6341, 0.4626], ["O", 0.1334, 0.6326, 0.9837], ["O", 0.4299, 0.9692, 0.7587], ["O", 0.5635, 0.0063, 0.4886], ["Mg", 0.6361, 0.1657, 0.9123], ["Mg", 0.9167, 0.6782, 0.8496], ["O", 0.2805, 0.6582, 0.5033], ["Mg", 0.2518, 0.3483, 0.7184], ["O", 0.2041, 0.5221, 0.5775], ["O", 0.2749, 0.5291, 0.8458], ["O", 0.6977, 0.082, 0.6763], ["O", 0.777, 0.4904, 0.9486], ["Hf", 0.4328, 0.6372, 0.8614], ["O", 0.2881, 0.7348, 0.8933], ["O", 0.5027, 0.2706, 0.9458], ["O", 0.6477, 0.1319, 0.9817], ["O", 0.5823, 0.6911, 0.5638], ["O", 0.4018, 0.4435, 0.7518], ["O", 0.5904, 0.8818, 0.8189], ["O", 0.2056, 0.1867, 0.6415], ["O", 0.5619, 0.6325, 0.8113], ["O", 0.1117, 0.1228, 0.4709], ["Hf", 0.776, 0.2427, 0.8238], ["O", 0.7492, 0.79, 0.4969], ["O", 0.6644, 0.3759, 0.7968], ["O", 0.4419, 0.1934, 0.7031], ["O", 0.2783, 0.9874, 0.9449], ["O", 0.3015, 0.9868, 0.8465], ["O", 0.1536, 0.1772, 0.8231], ["O", 0.2118, 0.6117, 0.7105], ["Hf", 0.9047, 0.4304, 0.9013], ["O", 0.9953, 0.8069, 0.9559], ["Mg", 0.2695, 0.7786, 0.6869], ["Hf", 0.3751, 0.2671, 0.6304], ["Hf", 0.5586, 0.8379, 0.524], ["Mg", 0.2431, 0.7379, 0.5652], ["O", 0.5297, 0.1824, 0.621], ["O", 0.8477, 0.2797, 0.6757], ["Hf", 0.5069, 0.779, 0.7694], ["Mg", 0.7598, 0.078, 0.5288], ["O", 0.0635, 0.7411, 0.5712], ["O", 0.1381, 0.4296, 0.7639], ["O", 0.3952, 0.3461, 0.5695], ["O", 0.4236, 0.8074, 0.9835], ["O", 0.2739, 0.4818, 0.9507], ["O", 0.0021, 0.3078, 0.9432], ["O", 0.2011, 0.1779, 0.7365], ["Hf", 0.5036, 0.5384, 0.6959], ["Hf", 0.6428, 0.8948, 0.8805], ["O", 0.8673, 0.3735, 0.4682], ["Hf", 0.775, 0.7865, 0.7243], ["O", 0.1005, 0.397, 0.6809], ["O", 0.6708, 0.1583, 0.761], ["O", 0.4048, 0.8406, 0.5616]]}, "structure_after_r2scan": {"lattice_angstrom": [[10.88, 0.0, 0.0], [0.0, 10.88, 0.0], [0.0, 0.0, 30.039]], "sites_fractional": [["Si", 0.0082, 0.0272, 0.4586], ["Si", 0.2096, 0.2344, 0.4506], ["Si", 0.9718, 0.4782, 0.457], ["Si", 0.2874, 0.7452, 0.4562], ["Si", 0.4746, 0.9741, 0.4442], ["Si", 0.7596, 0.2737, 0.4564], ["Si", 0.526, 0.5219, 0.4522], ["Si", 0.7249, 0.7355, 0.45], ["Si", 0.109, 0.3762, 0.4066], ["Si", 0.3622, 0.1271, 0.4089], ["Si", 0.1244, 0.8691, 0.418], ["Si", 0.3764, 0.6143, 0.4054], ["Si", 0.6259, 0.3756, 0.4081], ["Si", 0.8686, 0.1264, 0.4105], ["Si", 0.6205, 0.8717, 0.4015], ["Si", 0.8738, 0.6243, 0.4105], ["Si", 0.9918, 0.2465, 0.3616], ["Si", 0.2425, 0.9939, 0.3645], ["Si", 0.0022, 0.7508, 0.3658], ["Si", 0.2443, 0.4942, 0.3622], ["Si", 0.4968, 0.2485, 0.3638], ["Si", 0.751, 0.0014, 0.362], ["Si", 0.496, 0.7437, 0.3595], ["Si", 0.7509, 0.5006, 0.3625], ["Si", 0.125, 0.125, 0.3169], ["Si", 0.375, 0.375, 0.3169], ["Si", 0.125, 0.625, 0.3169], ["Si", 0.375, 0.875, 0.3169], ["Si", 0.625, 0.125, 0.3169], ["Si", 0.875, 0.375, 0.3169], ["Si", 0.625, 0.625, 0.3169], ["Si", 0.875, 0.875, 0.3169], ["Si", 0.0, 0.0, 0.2716], ["Si", 0.25, 0.25, 0.2716], ["Si", 0.0, 0.5, 0.2716], ["Si", 0.25, 0.75, 0.2716], ["Si", 0.5, 0.0, 0.2716], ["Si", 0.75, 0.25, 0.2716], ["Si", 0.5, 0.5, 0.2716], ["Si", 0.75, 0.75, 0.2716], ["Si", 0.125, 0.375, 0.2264], ["Si", 0.375, 0.125, 0.2264], ["Si", 0.125, 0.875, 0.2264], ["Si", 0.375, 0.625, 0.2264], ["Si", 0.625, 0.375, 0.2264], ["Si", 0.875, 0.125, 0.2264], ["Si", 0.625, 0.875, 0.2264], ["Si", 0.875, 0.625, 0.2264], ["Si", 0.0, 0.25, 0.1811], ["Si", 0.25, 0.0, 0.1811], ["Si", 0.0, 0.75, 0.1811], ["Si", 0.25, 0.5, 0.1811], ["Si", 0.5, 0.25, 0.1811], ["Si", 0.75, 0.0, 0.1811], ["Si", 0.5, 0.75, 0.1811], ["Si", 0.75, 0.5, 0.1811], ["Si", 0.125, 0.125, 0.1358], ["Si", 0.375, 0.375, 0.1358], ["Si", 0.125, 0.625, 0.1358], ["Si", 0.375, 0.875, 0.1358], ["Si", 0.625, 0.125, 0.1358], ["Si", 0.875, 0.375, 0.1358], ["Si", 0.625, 0.625, 0.1358], ["Si", 0.875, 0.875, 0.1358], ["Si", 0.9998, 0.0021, 0.0888], ["Si", 0.2527, 0.2513, 0.0886], ["Si", 0.998, 0.5003, 0.0894], ["Si", 0.2524, 0.7505, 0.0914], ["Si", 0.501, 0.0004, 0.0894], ["Si", 0.7534, 0.2499, 0.0883], ["Si", 0.5014, 0.4926, 0.092], ["Si", 0.7559, 0.7518, 0.0911], ["Si", 0.1269, 0.3804, 0.0434], ["Si", 0.3785, 0.1257, 0.0416], ["Si", 0.1359, 0.883, 0.0455], ["Si", 0.3761, 0.6171, 0.0497], ["Si", 0.6288, 0.3792, 0.0435], ["Si", 0.882, 0.131, 0.0396], ["Si", 0.6383, 0.8809, 0.0465], ["Si", 0.8785, 0.6318, 0.0432], ["Si", 0.0274, 0.2442, 0.9942], ["Si", 0.2301, 0.0268, 0.9958], ["Si", 0.0313, 0.7411, 0.0025], ["Si", 0.2312, 0.5282, 0.0002], ["Si", 0.5284, 0.2316, 0.9987], ["Si", 0.7392, 0.0199, 0.9959], ["Si", 0.5182, 0.7339, 0.0123], ["Si", 0.7235, 0.5365, 0.0001], ["O", 0.8335, 0.7176, 0.7892], ["O", 0.1244, 0.1327, 0.9846], ["O", 0.95, 0.7207, 0.7116], ["O", 0.2584, 0.242, 0.9006], ["O", 0.6096, 0.8717, 0.7281], ["O", 0.9322, 0.9983, 0.5044], ["O", 0.0059, 0.5667, 0.8925], ["Hf", 0.5028, 0.0074, 0.6973], ["Hf", 0.2665, 0.5753, 0.7768], ["O", 0.7958, 0.1502, 0.6013], ["Hf", 0.0923, 0.212, 0.8787], ["O", 0.7298, 0.3115, 0.8894], ["Hf", 0.1669, 0.0328, 0.6877], ["O", 0.0998, 0.6696, 0.7768], ["O", 0.3523, 0.4159, 0.6627], ["O", 0.5588, 0.9131, 0.6405], ["Hf", 0.7391, 0.9739, 0.6217], ["O", 0.0207, 0.5256, 0.5052], ["O", 0.8009, 0.8112, 0.8801], ["Mg", 0.5539, 0.055, 0.8049], ["Mg", 0.0201, 0.332, 0.7886], ["Hf", 0.4809, 0.7648, 0.6145], ["Hf", 0.3072, 0.4603, 0.5263], ["Mg", 0.2247, 0.5428, 0.6421], ["O", 0.5272, 0.7621, 0.8985], ["O", 0.1089, 0.8632, 0.6639], ["O", 0.3335, 0.7473, 0.8066], ["Mg", 0.3839, 0.8528, 0.9283], ["O", 0.3954, 0.8525, 0.4659], ["O", 0.8938, 0.2047, 0.7776], ["O", 0.4857, 0.4613, 0.5009], ["O", 0.6733, 0.9672, 0.5595], ["O", 0.6668, 0.6167, 0.7301], ["O", 0.2491, 0.323, 0.492], ["Hf", 0.0339, 0.5496, 0.718], ["Mg", 0.5699, 0.3245, 0.5448], ["Hf", 0.2689, 0.0888, 0.7891], ["Mg", 0.1783, 0.591, 0.9057], ["Hf", 0.5272, 0.2873, 0.7522], ["O", 0.7765, 0.9775, 0.944], ["O", 0.4272, 0.1925, 0.7984], ["O", 0.3357, 0.9456, 0.6783], ["O", 0.0021, 0.0647, 0.8915], ["O", 0.6067, 0.3744, 0.6955], ["O", 0.783, 0.5362, 0.8567], ["Hf", 0.7407, 0.5465, 0.7893], ["Hf", 0.8347, 0.1174, 0.7235], ["O", 0.6875, 0.0937, 0.8535], ["Hf", 0.6919, 0.2722, 0.6386], ["O", 0.481, 0.4897, 0.8921], ["O", 0.9483, 0.3194, 0.8521], ["O", 0.9848, 0.3672, 0.5938], ["O", 0.3115, 0.702, 0.6269], ["Hf", 0.9314, 0.9081, 0.9078], ["Mg", 0.9137, 0.8359, 0.5371], ["Hf", 0.0086, 0.2631, 0.6458], ["O", 0.0419, 0.5936, 0.644], ["O", 0.8567, 0.6336, 0.59], ["O", 0.509, 0.0187, 0.9069], ["O", 0.8986, 0.4786, 0.7629], ["Mg", 0.3692, 0.3721, 0.918], ["O", 0.9883, 0.093, 0.6828], ["O", 0.7897, 0.8172, 0.6598], ["O", 0.8654, 0.9383, 0.7461], ["Mg", 0.3444, 0.0874, 0.9006], ["O", 0.8978, 0.9118, 0.5958], ["Hf", 0.0082, 0.8283, 0.7739], ["O", 0.7006, 0.2348, 0.5047], ["O", 0.1455, 0.9463, 0.7565], ["O", 0.4177, 0.6884, 0.7232], ["Mg", 0.6486, 0.4732, 0.8988], ["O", 0.0249, 0.8324, 0.8438], ["Hf", 0.9685, 0.771, 0.6349], ["O", 0.5581, 0.6082, 0.6418], ["Mg", 0.213, 0.8349, 0.8471], ["Mg", 0.6899, 0.5779, 0.5952], ["Hf", 0.0076, 0.542, 0.5735], ["O", 0.6155, 0.6364, 0.9873], ["O", 0.6731, 0.3993, 0.5926], ["O", 0.6117, 0.6413, 0.4662], ["O", 0.1292, 0.635, 0.9854], ["O", 0.4238, 0.9741, 0.7617], ["O", 0.5486, 0.0146, 0.4882], ["Mg", 0.6261, 0.1679, 0.9142], ["Mg", 0.9037, 0.6799, 0.8526], ["O", 0.2775, 0.6603, 0.5021], ["Mg", 0.2452, 0.3463, 0.7182], ["O", 0.204, 0.5278, 0.5754], ["O", 0.2732, 0.5345, 0.8423], ["O", 0.6925, 0.0813, 0.6789], ["O", 0.7694, 0.4886, 0.9508], ["Hf", 0.4265, 0.6383, 0.8622], ["O", 0.281, 0.7353, 0.895], ["O", 0.4932, 0.2713, 0.9477], ["O", 0.6407, 0.1325, 0.9832], ["O", 0.6027, 0.714, 0.5673], ["O", 0.4047, 0.437, 0.7499], ["O", 0.5875, 0.8867, 0.821], ["O", 0.1995, 0.1764, 0.6389], ["O", 0.5529, 0.6353, 0.8102], ["O", 0.117, 0.1285, 0.4704], ["Hf", 0.7652, 0.2395, 0.8253], ["O", 0.7595, 0.7994, 0.4975], ["O", 0.6589, 0.3736, 0.7962], ["O", 0.4497, 0.1879, 0.6988], ["O", 0.2697, 0.9843, 0.9465], ["O", 0.2757, 0.0013, 0.8481], ["O", 0.1397, 0.204, 0.8158], ["O", 0.2102, 0.6023, 0.7065], ["Hf", 0.8955, 0.429, 0.9041], ["O", 0.9925, 0.8087, 0.9561], ["Mg", 0.2629, 0.7711, 0.6854], ["Hf", 0.3719, 0.2599, 0.63], ["Hf", 0.5708, 0.8554, 0.5242], ["Mg", 0.2395, 0.735, 0.5641], ["O", 0.5354, 0.1948, 0.6147], ["O", 0.8461, 0.2781, 0.6801], ["Hf", 0.492, 0.7898, 0.7743], ["Mg", 0.7906, 0.0987, 0.5355], ["O", 0.0592, 0.7431, 0.5696], ["O", 0.1474, 0.4367, 0.764], ["O", 0.3884, 0.3467, 0.5704], ["O", 0.4255, 0.8154, 0.9853], ["O", 0.2665, 0.4838, 0.9503], ["O", 0.9964, 0.3043, 0.9435], ["O", 0.2181, 0.1694, 0.7302], ["Hf", 0.5107, 0.5359, 0.6981], ["Hf", 0.6354, 0.8981, 0.883], ["O", 0.8679, 0.3736, 0.4684], ["Hf", 0.7687, 0.7809, 0.7241], ["O", 0.0871, 0.3838, 0.6837], ["O", 0.6624, 0.1515, 0.764], ["O", 0.4091, 0.8408, 0.559]]}, "definitions": "The barrier for holes is the channel's valence edge less the insulator's, and that for electrons is the insulator's conduction edge less the channel's. By our own rule, the glass's valence edge passes over one filled level for every 20 anions, which in oxides usually puts it 0.2 to 0.7 eV under the highest, and with nitrogen can put it further. Its conduction edge passes over up to as many empty levels that are spread over fewer than ten atoms.", "run_times": ["r²SCAN and HSE06 on the channel's crystal in our DFT code (8 atoms): 26 s on 16 vCPUs (Intel Xeon).", "melt, quench and vibrations of the glass with PET-MAD, 6 runs (104 atoms): 1,534 to 2,556 s each on 4 vCPUs (AMD EPYC).", "r²SCAN relaxation of the glass in our DFT code, 6 runs (104 atoms): 89 to 651 s each on 16 vCPUs (AMD EPYC, Intel Xeon).", "levels of the glass in our DFT code, once with HSE06 and twice with dielectric-dependent PBE0, 6 runs (104 atoms): 507 to 1,567 s each on 16 vCPUs (AMD EPYC, Intel Xeon).", "melt and quench of the insulator on the channel with PET-MAD, 10 runs (221 atoms): 489 to 1,217 s each on 16 vCPUs (AMD EPYC, Intel Xeon).", "r²SCAN relaxation of the stack in our DFT code, 10 runs (221 atoms): 156 to 453 s each on 16 vCPUs (AMD EPYC, Intel Xeon)."]}